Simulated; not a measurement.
{"formula": "Ni8PtGe2", "space_group": "Immm", "property": "plasma frequency and Fermi velocity", "method": {"name": "r²SCAN", "program": "The DFT code and BoltzTraP2 26.3.1", "known_error": "In our tests on 28 metals, its plasma frequencies missed the measured ones by 13% in the median and were mostly too high, most of all in the magnets Fe and FeSn, at 1.7 and 2.6 times the measured."}, "notes": ["BoltzTraP2 interpolated the bands from 4703 irreducible k-points. The sums over the Fermi surface are at 300 K, without spin–orbit coupling. The plasma frequency is Drude's, unscreened. All electrons are taken to have one mean free path λ, which isn't calculated. Correlations that make electrons heavier are left out.", "These are the figures of the magnetic order that is given, and can change much with that order."], "caution": "The crystal's structure or ground state is in some doubt; see the notes after the results.", "structure": {"cell": {"a": 3.658, "b": 6.484, "c": 10.962}, "sites": [["Ni", "4g", 0, 0.2912, 0], ["Ni", "4i", 0, 0, 0.159], ["Ni", "8l", 0, 0.2288, 0.338], ["Pt", "2b", 0, 0.5, 0.5], ["Ge", "4j", 0.5, 0, 0.3176]], "relaxed_in": "r²SCAN", "starting_structure": "a calculated one from the Alexandria database"}, "values": {"plasma_frequency_eV": 3.17, "rms_fermi_velocity_1e5_m_per_s": 2.31, "resistivity_times_mean_free_path_1e-16_ohm_m2": 13.1, "lowest_plasma_frequency_eV": 2.63, "highest_plasma_frequency_eV": 3.73, "resistivity_times_mean_free_path_along_best_axis_1e-16_ohm_m2": 9.35, "resistivity_times_mean_free_path_along_worst_axis_1e-16_ohm_m2": 18.1, "spin_polarisation_of_current_percent": 18}, "ground_state": {"method": "r²SCAN", "program": "dft", "energy_above_hull_meV_per_atom": 80, "magnetic_order": "ferromagnetic", "kind_of_order_is_decided_in_this_method": false}, "notes_on_the_results": {"notes": ["The plasma frequency is 3.73 eV along a, 3.04 along c and 2.63 along b, with a root mean square of 3.17.", "The resistivity times λ is 9.35 × 10⁻¹⁶ Ω m² along a, 14.9 along c and 18.1 along b, with a harmonic mean of 13.1.", "The mean plasma frequency is 2.44 eV for the majority spin and 2.03 eV for the minority spin, which add in squares. In these sums the two spins have 0.37 and 0.48 states per eV and atom, with root-mean-square velocities of 2.70 and 1.97 × 10⁵ m/s. With one relaxation time, the current's spin polarisation is 18%, in favour of the majority spin.", "The remaining notes are on the crystal's structure and ground state.", "The magnetic order is undecided, since the lowest states are too close to rank with confidence. DFT often gives a metal weak moments that the real one lacks, so this one's may not be real.", "The moments vanish in a run with spin–orbit coupling, so the magnetic order that is given may exist only without it."]}, "run_times": {"this_property": ["r²SCAN single point with band energies, 23 runs (11 atoms, 800 k-points, spin-polarised): from 15 s (bands at 98 k-points) to 92 s (bands at 428 k-points) on 16 vCPUs, summing to 18 min.", "BoltzTraP2, band interpolation and Boltzmann transport, 4 runs (11 atoms, 18 bands): from 7 s (98 irreducible k-points) to 23 s (1,840 irreducible k-points) on 4 vCPUs (Intel Xeon), summing to 50 s.", "BoltzTraP2, band interpolation and Boltzmann transport (11 atoms, 18 bands, 4,703 irreducible k-points): 92 s on 32 vCPUs (AMD EPYC).", "Together these used 5.8 vCPU-hours."]}}